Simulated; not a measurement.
{"material": "amorphous BaHfO₃ on Ge", "family": "amorphous insulators on silicon, germanium and other cubic channels", "design": {"channel": "Ge", "host": "Ba", "guest": "Hf", "share": 0.5, "nitrogen": 0}, "what": "band alignment of amorphous BaHfO₃ and Ge(001), as the mean of 10 stacks", "method": "A stack is periodic, with two abrupt interfaces on Ge(001), and has no native oxide, interlayer, hydrogen or fixed charge. The insulator has just enough extra anions to take the electrons of the faces' cut bonds. The insulator was melted and quenched between the faces by the learned potential PET-MAD, with every mass set to 25 u, under restraints that keep the channel whole, its back bonds free of anions, the anions apart and the film unpolarised. Then r²SCAN relaxed it for up to about eight steps at one k-point, with the channel's inner planes held, and lined up the two sides by the potentials at their atoms. The insulator's edges are medians over 6 cells of the glass alone, which PET-MAD quenched and r²SCAN relaxed. They are from PBE0 with 1/ε∞ of exact exchange, in one snapshot of PET-MAD's zero-point and 300 K vibrations. The channel's edges are HSE06's at r²SCAN's lattice, with the valence edge raised as spin–orbit coupling raises r²SCAN's. The code is our DFT code, but for the channel's lattice and spin–orbit shift and the glass's ε∞, which are VASP's. The optical permittivity is from r²SCAN in VASP.", "check_against_measurements": {"summary": "This method failed its check, against internal photoemission from one group on 12 channels and photoemission from seven groups on silicon. Between channels, a change in the insulator's conduction edge over the channel's valence edge was 0.68 eV off (root mean square), where 0.5 was allowed and predicting no change gives 0.70. A change of insulator was 0.69 eV off for electrons, against 0.64, and 0.87 for holes, against 0.92. Without silica, both were about twice as far off as predicting no change. Against internal photoemission, the conduction edges of insulators other than silica lay 0.5 eV too low on silicon, on average, and 0.5 eV too high on germanium. Barriers for holes were 0.7 eV too high on average, and Al₂O₃'s and HfO₂'s on silicon 0.9 to 2.3 eV too high. Nine of the alloy channels weren't compared, SiGe among them. The channel's gap, which the barrier for electrons subtracts, is unchecked, as are the density, the permittivity and the bonds.", "properties": {}}, "caveats": ["The potential feels no long-range field, and it sets where the ions near the interface end up, and so the interface's dipole. Melting eight pairs again in r²SCAN moved their mean barriers by up to 0.7 eV, and the standard errors leave that out.", "A stack has a gap if r²SCAN gives it over 0.3 eV at its one k-point. The others are averaged in, and the mean is unsound if they are the majority.", "By our own rule, a cell is partly crystallised if its cations' strongest Bragg peak is over half a perfect crystal's. Glassy ones have 0.15 to 0.4 of it, and some lie between.", "The hybrid's gaps of these glasses can miss those of real films by about 2 eV either way. Silica's is 9.9 eV against a measured 8.9 (Afanas'ev and Stesmans, 2000)."], "against_photoemission": "This very pair wasn't compared. In the check's HfO₂ on Ge, the insulator's conduction edge over the channel's valence edge is 0.52 eV above one group's measured value, and the barrier for holes is within 0.1 eV of what follows from that group's gap of the insulator. In the check's Hf₂La₂O₇ on Ge, the insulator's conduction edge over the channel's valence edge is 0.71 eV above one group's measured value, and the barrier for holes is 0.65 eV below what follows from that group's gap of the insulator. This design may miss by another amount.", "percent_of_stacks_with_a_gap": 90.0, "channel_gap_ev": 0.618, "values": {"electron_barrier_ev": 2.449, "hole_barrier_ev": 2.478, "insulator_gap_ev": 5.545, "density_g_cm3": 6.692, "optical_permittivity": 3.496}, "standard_errors_of_sampling": {"electron_barrier_ev": 0.145, "hole_barrier_ev": 0.149, "insulator_gap_ev": 0.081, "density_g_cm3": 0.084, "optical_permittivity": 0.044}, "standard_deviation_between_stacks_ev": 0.417, "with_the_glass_edges_from": {"r2scan": {"electron_barrier_ev": 1.842, "hole_barrier_ev": 1.258}, "hse06": {"electron_barrier_ev": 2.069, "hole_barrier_ev": 1.947}, "dielectric_dependent_pbe0_at_rest": {"electron_barrier_ev": 2.516, "hole_barrier_ev": 2.572}}, "partly_crystallised_but_counted_with_the_rest": {"stacks": "0 of 10", "cells_of_the_glass": "0 of 6"}, "definitions": "The barrier for holes is the channel's valence edge less the insulator's, and that for electrons is the insulator's conduction edge less the channel's. By our own rule, the glass's valence edge passes over one filled level for every 20 anions, which in oxides usually puts it 0.2 to 0.7 eV under the highest, and with nitrogen can put it further. Its conduction edge passes over up to as many empty levels that are spread over fewer than ten atoms.", "run_times": ["r²SCAN and HSE06 on the channel's crystal in our DFT code (8 atoms): 44 s on 16 vCPUs (Intel Xeon).", "melt, quench and vibrations of the glass with PET-MAD, 6 runs (95 atoms): 847 to 1,868 s each on 4 vCPUs (AMD EPYC, Intel Xeon).", "r²SCAN relaxation of the glass in our DFT code, 6 runs (95 atoms): 130 to 1,600 s each on 16 vCPUs (AMD EPYC, Intel Xeon).", "levels of the glass in our DFT code, once with HSE06 and twice with dielectric-dependent PBE0, 6 runs (95 atoms): 449 to 1,434 s each on 16 vCPUs (AMD EPYC, Intel Xeon).", "melt and quench of the insulator on the channel with PET-MAD, 10 runs (219 atoms): 975 to 1,292 s each on 16 vCPUs (AMD EPYC).", "r²SCAN relaxation of the stack in our DFT code, 10 runs (219 atoms): 273 to 597 s each on 16 vCPUs (AMD EPYC)."]}